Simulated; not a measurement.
{"subject": "Segregation of B as an interstitial to the Σ3 (111)[1-10] symmetric tilt boundary of RuAl (CsCl type)", "series": ["Guests as interstitials at the Σ3 (111)[1-10] symmetric tilt boundary of RuAl (CsCl type), in which the guest changes", "B as an interstitial at the grain boundaries of RuAl (CsCl type), in which the boundary changes"], "method": "Plane-wave PAW r²SCAN, at a cutoff of 450 eV, with no spin–orbit coupling, zero-point energy or entropy. The periodic cell has 112 sites and one guest for every 0.62 nm² of the boundary, 8.4 Å from its images. Its size is fixed, and its second boundary, whose atoms are held, is 12.5 Å away. The learned potential PET-MAD proposed forms at the boundary from 49 starts. r²SCAN relaxed 6 of those forms, mostly the likeliest to be lowest. The perfect crystal, in a cell of 128 sites, was searched likewise. Throughout, the perfect crystal included, the guest is an added atom. It may prefer another sort of site, which isn't compared here. A guest beside a vacancy wasn't tried, and a large one may lie lower there. Relaxations ran to 0.015 eV/Å, looser than the program's default, on 6 k-points with a Gaussian smearing of 0.25 eV. Each energy is a single point on 39 k-points, at a smearing of 0.15 eV, with a search for lower electronic states, extrapolated to no smearing. In those the program solves a few k-points and interpolates to the rest, which isn't its default, and the search's trials take a coarser mesh. The other cells' meshes are about as dense. The other methods are such single points on r²SCAN's lowest structures, scaled to their own volume of RuAl: PBEsol (360 eV, lengths × 0.9975) and RPBE (360 eV, lengths × 1.0131). Neighbours are an element's atoms up to 1.25 times as far as its nearest. A segregation energy is a form's energy less that of the guest's lowest form in the perfect crystal, so a negative one means that the boundary binds it. Whether the guest would dissolve or precipitate isn't tested.", "known_errors": "In our tests on 6 cases in conducting compounds, twice the area moved the lowest segregation energy by 0.03 eV on average (3% of the mean size, and at most 0.05 eV), and the change in the work of separation by 0.02 eV on average (2% of the mean size, and at most 0.03 eV). Harder searches on other potentials found a form over 0.05 eV lower, in the bulk or at the boundary, in 1 of 20 random cases, and on the faces in 1 of 20. The wider cells were of NiAl, RuAl and TiN, the searches were in those, ZrN and TaN, and neither had a silicide or an antisite. An added guest in a conducting compound has many forms. ", "lab_check": "Too few measurements could be compared to pass or fail our segregation energies in conducting compounds. Against the only one, a loosely measured free energy in NiAl, r²SCAN bound the guest too strongly, by 438% of the measured size.", "clean_boundary": {"method": "r²SCAN", "crystal": "CsCl type", "sigma": 3, "disorientation_deg": 60.0, "energy_J_m2": 1.557, "excess_volume_A": 0.43, "work_of_separation_J_m2": 4.41, "roomiest_hole_radius_A": 2.08, "roomiest_hole_radius_in_the_bulk_A": 1.67, "repeat_in_coincidence_cells": 1, "found_by": "A search of 1,140 trials on interatomic potentials, ranked by the learned PET-MAD, varied the grains' slide, the boundary's number of atoms and its repeat, at the crystal's composition. r²SCAN relaxed the lowest candidates, and this is the lowest of those that ended soundly, or the simplest that ties with it."}, "in_the_perfect_crystal": [{"form": "interstitial", "r²SCAN": {"nearest_site_of_the_clean_cell_A": 1.49, "guest_to_neighbours_A": {"Al": [1.97, 1.97], "Ru": [2.04, 2.04, 2.04, 2.04]}, "guest_Voronoi_volume_A3": 8.2, "largest_move_of_the_host_A": 0.48, "guest_Bader_charge_e": -1.05}}], "at_the_boundary": [{"form": "near a site of Al, whose atom it has pushed into a hole, 2.7 Å from the plane", "such_places_per_nm2": 12.98, "r²SCAN": {"site_without_the_guest": {"neighbours": "7 Ru at a mean 2.54 Å and 6 Al at a mean 3.08 Å", "Voronoi_volume_A3": 14.4}, "guest_off_that_site_A": 0.9, "guest_to_neighbours_A": {"Ru": [2.0, 2.09, 2.09, 2.31], "Al": [2.21, 2.28]}, "guest_Voronoi_volume_A3": 10.0, "largest_move_of_the_host_but_for_the_pushed_atom_A": 0.25, "guest_Bader_charge_e": -0.52, "segregation_energy_eV": -0.14}}, {"form": "interstitial, on the plane", "such_places_per_nm2": 6.49, "r²SCAN": {"nearest_site_of_the_clean_cell_A": 1.96, "guest_to_neighbours_A": {"Al": [2.18, 2.18, 2.47, 2.49, 2.49], "Ru": [2.59, 2.6, 2.6, 2.6, 2.62, 2.62]}, "guest_Voronoi_volume_A3": 11.0, "largest_move_of_the_host_A": 0.22, "guest_Bader_charge_e": -1.31, "segregation_energy_eV": 0.14}}, {"form": "interstitial, 1.3 Å from the plane", "such_places_per_nm2": 12.98, "r²SCAN": {"nearest_site_of_the_clean_cell_A": 1.28, "guest_to_neighbours_A": {"Ru": [1.88, 2.23, 2.23, 2.24], "Al": [1.98]}, "guest_Voronoi_volume_A3": 9.6, "largest_move_of_the_host_A": 0.65, "guest_Bader_charge_e": -0.68, "segregation_energy_eV": 0.7}}, {"form": "near a site of Ru, whose atom it has pushed into a hole, 1.1 Å from the plane", "such_places_per_nm2": 12.98, "r²SCAN": {"site_without_the_guest": {"neighbours": "4 Ru at a mean 2.70 Å and 7 Al at a mean 2.63 Å", "Voronoi_volume_A3": 13.6}, "guest_off_that_site_A": 0.67, "guest_to_neighbours_A": {"Ru": [2.1, 2.11, 2.21], "Al": [2.34, 2.45, 2.61, 2.67]}, "guest_Voronoi_volume_A3": 12.1, "largest_move_of_the_host_but_for_the_pushed_atom_A": 0.53, "guest_Bader_charge_e": -0.58, "segregation_energy_eV": 0.76}}], "lowest_form": {"segregation_energy_eV": {"r²SCAN": -0.14, "PBEsol": -0.25, "RPBE": -0.11}, "agreement": "The methods agree on the sign. In r²SCAN, PBEsol and RPBE the boundary binds the guest. They span 0.14 eV, or 56% of the largest."}, "cohesion": {"method": "The cell is parted at a weak cut, though not the weakest, by 13 Å of vacuum, with a dipole correction, and relaxed. The change in the work of separation is the guest's energy on the faces less that in its lowest form at the boundary (Rice and Wang's measure), so a positive one strengthens it and a negative one embrittles it. This is ideal brittle parting, with no plasticity, and it matters only as far as the guest gathers there. r²SCAN relaxed 2 of the potential's forms on the faces.", "lab_check": "Too few measurements could be compared to pass or fail our changes to cohesion in conducting compounds. r²SCAN had the right sign for 0 of 2 guests that mechanical tests find to strengthen NiAl's boundaries, or for 2 of 2 with the guest left where the cut finds it. No other compound was checked.", "doubts": ["Some of these results are doubtful; see the notes after them."], "with_the_guest_in_its_lowest_form_on_or_just_under_either_face": {"form": "added, 1.9 Å beneath the outermost plane of a face, near a site of Ru, whose atom it has pushed out", "r²SCAN": {"site_without_the_guest": {"neighbours": "6 Ru at a mean 2.54 Å and 4 Al at a mean 2.95 Å"}, "guest_off_that_site_A": 0.72, "guest_to_neighbours_A": {"Ru": [2.0, 2.12, 2.13, 2.23, 2.25, 2.3], "Al": [2.31]}, "guest_Voronoi_volume_A3": 9.7, "largest_move_of_the_host_but_for_the_pushed_atom_A": 0.8, "guest_Bader_charge_e": -0.18, "change_in_work_function_eV": 0.02, "segregation_energy_eV": -2.0}, "change_in_work_of_separation_eV_per_guest": {"r²SCAN": -1.86, "PBEsol": -1.57, "RPBE": -1.59}, "at_this_coverage": {"r²SCAN": {"J_m2": -0.48, "percent_of_the_clean_work": -11.0}}, "agreement": "The methods agree on the sign. In r²SCAN, PBEsol and RPBE it lowers the work of this parting, which may not be the easiest. They span 0.29 eV, or 16% of the largest."}, "with_the_guest_left_where_that_cut_finds_it": "the same form", "notes_on_the_results": {"doubts": ["Relaxed again without the guest, the host of the lowest form on the faces ends in another form, 0.12 eV below the clean parted cell in r²SCAN. The guest's energies there count from that host. If it takes that form only once the guest has gone, they're too high by as much.", "In r²SCAN and RPBE, on the faces, the cell without the guest is magnetic, which may be an artefact.", "So its faces are metastable, and the value of a guest that disturbs them is unsure by up to about 0.8 eV."]}}, "structure": {"about": "The lowest form at the boundary, relaxed in r²SCAN, in Å, from the guest outwards. The boundary is normal to z.", "cell": [[8.437, 0.0, 0.0], [4.219, 7.307, 0.0], [0.0, 0.0, 24.968]], "atoms": "B 0.00 0.00 0.00; Ru 0.47 0.27 -1.92; Ru -1.49 1.47 -0.03; Ru 0.53 -2.03 -0.02; Al 0.59 0.33 2.10; Al -1.70 -0.98 -1.16; Ru -1.57 -0.91 1.43; Ru 2.40 1.38 0.13; Al 0.49 2.74 -1.15; Al 2.62 -0.95 -1.15; Ru 0.52 2.82 1.42; Ru 2.71 -0.97 1.42; Al -1.64 1.50 -2.75; Al 0.49 -2.18 -2.75; Al -1.71 1.59 2.70; Al 0.52 -2.28 2.70; Al -3.68 0.37 0.68; Al -1.52 -3.38 0.68; Al 2.60 1.50 -2.72; Ru -1.62 -0.94 -3.61; Ru -3.74 0.29 -1.83; Ru -1.53 -0.89 3.79; Ru -1.62 -3.39 -1.83; Al 2.77 1.60 2.78; Ru -3.71 -2.15 0.11; Ru 0.49 2.70 -3.61; Ru 2.59 -0.94 -3.61; Al 0.48 0.27 -4.55; Ru 0.51 2.65 3.76; Ru 2.56 -0.89 3.76; Al 0.53 0.30 4.79; Al -3.67 -2.12 2.79; Al -3.74 -2.16 -2.73; Al 4.69 2.71 -1.04; Ru 4.72 2.72 1.55; Ru -1.63 1.50 -5.35; Ru 0.49 -2.17 -5.35; Ru 0.51 -2.18 5.36; Ru -1.63 1.53 5.36; Al -3.73 0.28 -4.48; Al -1.62 -3.38 -4.48; Al -3.71 0.24 4.65; Al -1.64 -3.34 4.65; Ru 2.60 1.49 -5.35; Ru 2.66 1.53 5.40; Al -1.63 -0.94 -6.09; Ru 4.70 2.71 -3.57; Al -1.59 -0.92 6.40; Al 0.49 2.72 -6.09; Al 2.60 -0.94 -6.09; Ru 4.75 2.74 3.95; Al -5.89 -3.40 0.68; Ru -3.73 -2.16 -5.35; Ru -3.70 -2.14 5.38; Al 0.51 2.72 6.38; Al 2.62 -0.92 6.39; Ru -5.85 -3.38 -1.84; Ru 0.49 0.28 -7.23; Ru 0.51 0.29 7.23; Al -5.84 -3.38 -4.48; Al -5.75 -3.33 4.64; Ru -3.71 0.28 7.21; Ru -1.61 -3.36 7.21; Ru -3.73 0.28 -7.22; Ru -1.62 -3.38 -7.22; Al 4.70 2.71 -6.07; Al -1.61 1.50 -7.87; Al 0.49 -2.16 -7.87; Al -1.61 1.51 8.05; Al 0.51 -2.15 8.05; Al 2.60 1.50 -7.87; Al 4.73 2.73 6.49; Al 2.62 1.51 8.06; Ru -1.61 -0.94 -8.67; Al -3.72 -2.16 -7.87; Ru 0.50 2.72 -8.67; Ru 2.60 -0.94 -8.67; Ru -1.60 -0.93 8.92; Al -3.71 -2.15 8.06; Ru 0.51 2.72 8.91; Ru 2.61 -0.93 8.91; Ru -5.81 -3.36 7.19; Al 0.50 0.29 9.82; Al 0.50 0.28 -9.83; Ru -5.84 -3.37 -7.22; Ru 4.71 2.72 -8.67; Ru 4.73 2.72 8.95; Al -3.71 0.28 9.81; Al -1.61 -3.37 9.81; Al -3.72 0.28 -9.83; Al -1.61 -3.37 -9.83; Ru -1.61 1.50 10.67; Ru 0.50 -2.15 10.67; Ru 2.61 1.50 10.67; Ru -1.61 -0.94 -10.99; Ru 0.50 2.72 -10.99; Ru 2.60 -0.94 -10.99; Ru -3.72 -2.15 10.67; Al -1.61 -0.93 11.40; Al 0.50 2.72 11.40; Al 2.61 -0.94 11.40; Al -5.82 -3.37 9.81; Al -5.83 -3.37 -9.83; Al -1.61 1.50 -11.78; Al 0.49 -2.16 -11.78; Al 2.60 1.50 -11.78; Ru 4.71 2.72 -10.99; Ru 0.50 0.28 -12.43; Al -3.72 -2.16 -11.78; Al 4.72 2.72 11.42; Ru -3.72 0.28 -12.44; Ru -1.61 -3.37 -12.44; Ru -5.83 -3.37 -12.44"}, "run_times": ["relaxations with the learned potential PET-MAD, which propose the guest's sites, 3 runs (112 to 128 atoms): 141 to 363 s each on 16 vCPUs (AMD EPYC).", "r²SCAN relaxation, 17 runs (112 to 129 atoms): 88 to 2,121 s each on 8 vCPUs (AMD EPYC, Intel Xeon).", "r²SCAN single point, with a search for lower electronic states, in the DFT code, 2 runs (128 to 129 atoms): 162 to 328 s each on 16 vCPUs (AMD EPYC).", "PBEsol stresses of the perfect crystal, for its lattice, in the DFT code (2 atoms): 5 s on 16 vCPUs (AMD EPYC).", "PBEsol single point, with a search for lower electronic states, in the DFT code, 5 runs (112 to 129 atoms): 16 to 39 s each on one H200.", "RPBE stresses of the perfect crystal, for its lattice, in the DFT code (2 atoms): 5 s on 16 vCPUs (AMD EPYC).", "RPBE single point, with a search for lower electronic states, in the DFT code, 4 runs (112 to 129 atoms): 19 to 56 s each on one H200.", "RPBE single point, with a search for lower electronic states, in the DFT code (128 atoms): 21 s on one H100.", "r²SCAN single point, with a search for lower electronic states, in the DFT code, 5 runs (112 to 113 atoms): 471 to 793 s each on 8 vCPUs (AMD EPYC).", "PBEsol single point, with a search for lower electronic states, in the DFT code, 2 runs (112 to 113 atoms): 312 to 358 s each on 8 vCPUs (AMD EPYC).", "RPBE single point, with a search for lower electronic states, in the DFT code, 2 runs (112 to 113 atoms): 357 to 400 s each on 8 vCPUs (AMD EPYC).", "r²SCAN single point, with a search for lower electronic states, in the DFT code, 3 runs (112 to 113 atoms): 78 to 80 s each on one H200."]}